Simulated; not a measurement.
{"series": "Rh adatoms at a close-packed step of metals' fcc (100) faces", "what_changes": "the substrate's metal", "about": "These values are gathered from the members' own records, and the series may have further members that aren't given here. A pair of members is compared in the methods that have both. The methods disagree on it if two put it in opposite orders, each by more than any stated margin, and it's otherwise too close to tell if one is within that margin. Signs are counted likewise. A percentage is null where the mean size is within the margin. Agreement between methods doesn't show that they're right.", "quantities": [{"quantity": "barrier for hopping along the step's foot, in eV"}, {"quantity": "adsorption energy at the step's foot, in eV", "methods_and_checks": ["Plane-wave PAW in the DFT code. Sites and paths were searched on a learned potential that was corrected to each member's first method, and were converged in every semilocal one, while any hybrid's values are single points. The steps lie only four to six rows apart, and wider terraces weren't tried. That, the slab's thinness and its k-mesh can each move a small value by a large part of itself. An adsorption energy is from the clean slab and the free atom, and is negative where the atom binds. Against 26 measured adsorption energies of metal atoms, nearly all on metals, r²SCAN+rVV10's median error is 26% (0.53 eV; always guessing the measured median gives 15%), and it binds too strongly in 21. That misses our mark of 10%."], "members": [{"member": "Al(100)", "note": "Its own record lists a doubt, and the adatom is only metastable on the surface."}, {"member": "Ni(100)"}, {"member": "Cu(100)", "note": "Its own record lists a doubt, and the adatom is only metastable on the surface."}, {"member": "Rh(100)", "note": "Its own record lists a doubt."}, {"member": "Pd(100)", "note": "Its own record lists a doubt."}, {"member": "Ag(100)", "note": "Its own record lists a doubt, and the adatom is only metastable on the surface."}, {"member": "Ir(100)"}, {"member": "Pt(100)", "note": "Its own record lists a doubt."}, {"member": "Au(100)", "note": "Its own record lists a doubt, and the adatom is only metastable on the surface."}], "agreement": {"margin": 0.02, "all methods": {"on_each_member's_sign": {"agree": 9, "disagree": 0}, "on_each_pair's_order": {"agree": 35, "disagree": 1}}}}, {"quantity": "Ehrlich–Schwoebel barrier, by a hop, in eV", "methods_and_checks": ["Plane-wave PAW in the DFT code. Sites and paths were searched on a learned potential that was corrected to each member's first method, and were converged in every semilocal one, while any hybrid's values are single points. The steps lie only four to six rows apart, and wider terraces weren't tried. That, the slab's thinness and its k-mesh can each move a small value by a large part of itself. An Ehrlich–Schwoebel barrier is the descent's saddle less that of the terrace's hop. Against 5 measured barriers along steps, r²SCAN+rVV10's median error is 35% (0.27 eV), and against 10 measured Ehrlich–Schwoebel barriers it is 0.15 eV (120% of their mean size), with 0.68 eV the worst. PBEsol's are 39% and 136%, and RPBE's 30% and 98%. Always guessing the median measured value would err by 18% and 0.05 eV (44%), so both miss our marks. It was noticed afterwards that one measured descent probably counts from a trap at the step's brink. Counted so, r²SCAN+rVV10's median error falls to 0.10 eV (85%), which still misses. Real steps have kinks, at which descent can be easier."], "members": [{"member": "Ni(100)"}, {"member": "Cu(100)", "note": "Its own record lists a doubt, and the adatom is only metastable on the surface."}, {"member": "Rh(100)", "note": "Its own record lists a doubt."}, {"member": "Pd(100)", "note": "Its own record lists a doubt."}, {"member": "Ag(100)", "note": "Its own record lists a doubt, and the adatom is only metastable on the surface."}, {"member": "Ir(100)"}, {"member": "Pt(100)", "note": "Its own record lists a doubt."}, {"member": "Au(100)", "note": "Its own record lists a doubt, and the adatom is only metastable on the surface."}], "agreement": {"margin": 0.02}}, {"quantity": "Ehrlich–Schwoebel barrier, by exchange, in eV", "methods_and_checks": ["Plane-wave PAW in the DFT code. Sites and paths were searched on a learned potential that was corrected to each member's first method, and were converged in every semilocal one, while any hybrid's values are single points. The steps lie only four to six rows apart, and wider terraces weren't tried. That, the slab's thinness and its k-mesh can each move a small value by a large part of itself. An Ehrlich–Schwoebel barrier is the descent's saddle less that of the terrace's hop. Against 5 measured barriers along steps, r²SCAN+rVV10's median error is 35% (0.27 eV), and against 10 measured Ehrlich–Schwoebel barriers it is 0.15 eV (120% of their mean size), with 0.68 eV the worst. PBEsol's are 39% and 136%, and RPBE's 30% and 98%. Always guessing the median measured value would err by 18% and 0.05 eV (44%), so both miss our marks. It was noticed afterwards that one measured descent probably counts from a trap at the step's brink. Counted so, r²SCAN+rVV10's median error falls to 0.10 eV (85%), which still misses. Real steps have kinks, at which descent can be easier."], "members": [{"member": "Ni(100)"}, {"member": "Cu(100)", "note": "Its own record lists a doubt, and the adatom is only metastable on the surface."}, {"member": "Rh(100)", "note": "Its own record lists a doubt."}, {"member": "Pd(100)", "note": "Its own record lists a doubt."}, {"member": "Ag(100)", "note": "Its own record lists a doubt, and the adatom is only metastable on the surface."}, {"member": "Ir(100)"}, {"member": "Pt(100)", "note": "Its own record lists a doubt."}, {"member": "Au(100)", "note": "Its own record lists a doubt, and the adatom is only metastable on the surface."}], "agreement": {"margin": 0.02}}, {"quantity": "energy at the step's foot, from the terrace, in eV", "methods_and_checks": ["Plane-wave PAW in the DFT code. Sites and paths were searched on a learned potential that was corrected to each member's first method, and were converged in every semilocal one, while any hybrid's values are single points. The steps lie only four to six rows apart, and wider terraces weren't tried. That, the slab's thinness and its k-mesh can each move a small value by a large part of itself. It is negative where the step's foot binds the adatom more strongly than the terrace does. It wasn't checked against measurements."], "members": [{"member": "Ni(100)"}, {"member": "Cu(100)", "note": "Its own record lists a doubt, and the adatom is only metastable on the surface."}, {"member": "Rh(100)", "note": "Its own record lists a doubt."}, {"member": "Pd(100)", "note": "Its own record lists a doubt."}, {"member": "Ag(100)", "note": "Its own record lists a doubt, and the adatom is only metastable on the surface."}, {"member": "Ir(100)"}, {"member": "Pt(100)", "note": "Its own record lists a doubt."}, {"member": "Au(100)", "note": "Its own record lists a doubt, and the adatom is only metastable on the surface."}], "agreement": {"margin": 0.02}}]}